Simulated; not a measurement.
{"formula": "Ca3ZnIn3Ge2", "space_group": "P-62m", "property": "optical response and colour of a metal", "method": {"name": "r²SCAN", "program": "dft", "known_error": "In our tests on 21 metals, its reflectance near 633 nm missed the measured one by 4 percentage points in the median, but by 19 to 28 in copper, TiN and AuAl₂, and in an earlier test by 38 in VN."}, "notes": ["The spectrum is that of independent particles, without local fields or spin–orbit coupling. The free electrons' damping isn't calculated, but taken as 0.1 eV. The transitions between bands are smeared by 0.1 eV, and their lifetimes, which would smooth peaks and dips, are left out.", "A reflectance is a flat surface's at normal incidence, and the colour is that of its mirror reflection in daylight. They and ε are means over polarisations. The film is free-standing and has that mean ε, and the sunlight is AM1.5G. The sphere is far smaller than the wavelength, and a value for a range is a mean over photon energy. The dip is the lowest clear local minimum from 390 to 750 nm, and its place is only rough.", "The lowest plasmon is taken as the first energy at which ε₁ rises through zero with an ε₂ under 2, or under 5 if that zero is sharp. The strongest peak of energy loss can lie far higher. Over 8 eV ε₁ often grazes zero, so the plasmon can be many eV wide, and another zero could have counted. Its energy hasn't been tested against measurement."], "values": {"unscreened_plasma_energy_of_free_electrons_eV": 3.4, "polarisation_of_plasmon_and_onset": "none, as they are those of the mean ε", "lowest_plasmon_eV": 12.52, "interband_onset_eV": null, "reflectance_percent": {"450 nm": 60, "550 nm": 62, "633 nm": 62, "650 nm": 61}, "permittivity_at_633_nm": {"ε1": 0.32, "ε2": 34}, "dip_in_reflectance": {"wavelength_nm": 740, "reflectance_percent": 56}, "interband_ε2": {"0.5 eV": 10, "0.75 eV": 15, "1 eV": 29, "1.25 eV": 39, "1.5 eV": 33, "2 eV": 33, "3 eV": 15, "5 eV": 4.6}, "colour_CIELAB": {"L*": 83, "a*": -1, "b*": 2, "C*": 2}, "sunlight_absorbed_by_an_opaque_piece_percent": 41, "daylight_through_a_10_nm_film_percent": 15, "width_of_hyperbolic_range_eV": 0.0, "absorption_of_a_small_sphere_in_water_um2_per_um3": {"400 to 700 nm": 13, "700 to 1350 nm": 3.5}, "mean_interband_ε2_from_800_to_2500_nm": 27}, "structure": {"cell": {"a": 7.427, "c": 4.444}, "sites": [["Ca", "3f", 0.4143, 0, 0], ["Zn", "1a", 0, 0, 0], ["In", "3g", 0.7512, 0, 0.5], ["Ge", "2d", "1/3", "2/3", 0.5]], "relaxed_in": "r²SCAN", "starting_structure": "a calculated one from the Alexandria database"}, "ground_state": {"method": "r²SCAN", "program": "dft", "energy_above_hull_meV_per_atom": 36, "magnetic_order": "none"}, "notes_on_the_results": {"notes": ["The free electrons' plasma energy is 3.40 eV (3.4 across c and 3.5 along c). The mean ε₁ first rises through zero at 0.58 eV, but with an ε₂ of 16 that is too damped to count as a plasmon. The lowest zero that is sharp, or has little loss, is the plasmon at 12.52 eV.", "Up to 8 eV, the mean ε₂ of the transitions between bands has a local peak of 40 at 1.3 eV. It is already over 1 at 0.3 eV, the lowest energy that is looked at, so no onset is given. A clear window, in which it stays under 1 just above the plasmon, is looked for only where the plasmon lies under 5 eV.", "At 633 nm, by axis, ε is 1.9 + 37i across c and −2.8 + 26i along c. Depending on the polarisation, it reflects 62% across c and 60% along c, a contrast of 2 points.", "The absorption of a small sphere of it in water has no strong, clear peak between 0.5 and 5 eV, but rises to 126 μm² per μm³ by 5 eV. The sphere's plasmon needs ε₁ near −3.5 and a small ε₂.", "From 3.73 eV to 4.23 eV, ε₁ is negative for one polarisation and positive for another, and that is the widest of several such stretches. But to count as hyperbolic it has to be larger in size than ε₂ in both, and no such range is 0.05 eV wide. Within that stretch it comes nearest at 3.96 eV, where ε is −8.3 + 7.7i across c and 1.6 + 8.8i along c."]}, "run_times": {"this_property": ["r²SCAN single point with independent-particle optics (9 atoms, 360 k-points, 131 bands, k·p interpolation between the k-points): 94 s on 4 vCPUs (AMD EPYC)."]}}